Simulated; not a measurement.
{"formula": "AgSeO3", "space_group": "P2_1/m", "property": "orbital make-up of the electronic states", "method": {"name": "r²SCAN+rVV10, with Löwdin's projections of the states", "program": "our DFT code", "known_error": "In our tests on 61 crystals, our DFT code and VASP agreed within 0.05 eV on a centre and 1 point on a share nine times in ten, but another choice of orbitals often changes a share by 10 to 60% of itself, and typically moves a centre by 0.1 eV, or by 0.3 for an early metal's d and 0.7 for a metal's p."}, "notes": ["Our DFT code projects the states on free atoms' orbitals, made orthogonal by Löwdin's method, and our own script averages over energy, so counts and shares are approximate.", "A shell's centre is the mean energy of the middle 80% of its filled states, over all its element's atoms, and its marks are the means around their 10% and 90% points. Its count includes its share of the bonds, so a formally empty shell has one too.", "What a shell has below the lowest energy that is counted, as in the 2s bands of N, O and F, is left out, so its count can be short.", "Energies are from the Fermi level, and states are counted down to −12 eV. A shell may have gaps between its marks, so its centre is a mean and needn't be a level. Weight in a distant band can pull a mark far out, and the centre too.", "Densities of states are of both spins, and are converged to about 5%, except beside narrow peaks and in dips. Those at the Fermi level are averaged over about 0.1 eV, so beside a steep edge they take in its tail.", "The rest of the states lies in shells that aren't named, such as most elements' outer s, or in no orbital, as between the atoms. Most metals' empty p shells aren't projected on, so their neighbours' counts and shares take in part of that weight.", "These states are calculated without spin–orbit coupling, which would split Se 4p.", "The remaining notes are on the crystal's structure and ground state.", "Without a U, r²SCAN+rVV10 can turn an insulating oxide or halide with moments into a metal.", "r²SCAN+rVV10 can give a metal moments that are too large, or that the real one lacks, and can choose the wrong order."], "caution": "The crystal's structure or ground state is in some doubt; see the notes after the results.", "structure": {"cell": {"a": 3.738, "b": 5.32, "c": 7.098, "beta": 95.05}, "sites": [["Ag", "2e", 0.2283, 0.25, 0.3438], ["Se", "2e", 0.3021, 0.25, 0.8269], ["O", "2e", 0.7315, 0.25, 0.9251], ["O", "4f", 0.2776, 0.003, 0.6736]], "relaxed_in": "r²SCAN+rVV10", "starting_structure": "a calculated one from the Alexandria database"}, "values": {"filled_shells": {"Ag 4d": {"electrons_per_atom": 9.7, "centre_eV": -2.4, "lower_mark_eV": -4.2, "upper_mark_eV": -1.1}, "Se 4p": {"electrons_per_atom": 1.9, "centre_eV": -5.93, "lower_mark_eV": -7.4, "upper_mark_eV": -2.0}, "O 2p": {"electrons_per_atom": 4.8, "centre_eV": -3.84, "lower_mark_eV": -7.0, "upper_mark_eV": -1.3}}, "states_at_the_fermi_level_per_eV_per_atom": 0.35, "mean_states_per_eV_per_atom_in_ranges_from_the_fermi_level": {"−1.5 to 0 eV": 0.5, "−0.3 to 0 eV": 0.32, "0 to 0.3 eV": 0.34, "0 to 1.5 eV": 0.13}, "shares_at_the_fermi_level_percent": {"O 2p": 47, "Ag 4d": 36, "Se 4p": 7, "the rest": 10}, "states_at_the_fermi_level_per_eV_per_atom_of_its_element": {"Ag 4d": 0.63, "Se 4p": 0.13, "O 2p": 0.27}}, "ground_state": {"method": "r²SCAN+rVV10", "program": "our DFT code", "energy_above_hull_meV_per_atom": 125, "magnetic_order": "ferromagnetic", "kind_of_order_is_decided_in_this_method": false}, "notes_on_the_results": {"notes": ["Within 1.5 eV of the Fermi level the density of states, per eV and atom and averaged over about 0.1 eV, is highest (0.94) at the lower end of that range. Within 1.5 eV of the Fermi level it is lowest (0.000) at the upper end of that range.", "The remaining notes are on the crystal's structure and ground state.", "Another structure of this formula, one built by analogy in space group Pnma, lies 105 meV per atom below the crystal.", "The magnetic order is undecided, since the lowest states are too close to rank with confidence."]}, "run_times": {"this_property": ["Our DFT code, r²SCAN+rVV10 single point with density of states (10 atoms, 350 k-points, 2,340-point k-mesh for the density of states, spin-polarised): 66 s on 16 vCPUs (Intel Xeon)."]}}